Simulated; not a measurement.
{"formula": "In2WO6", "space_group": "P2/c", "property": "electric field gradients and quadrupole couplings", "method": {"name": "r²SCAN", "program": "dft", "known_error": "In our tests on 74 crystals, 83 quadrupole couplings of various elements lay typically 10% from the measured ones, and within 25% four times in five, though small ones can be far off."}, "notes": ["The gradients are for atoms at rest. Vzz is the tensor's principal value of largest size. A coupling is the size of eQVzz/h, for the isotope's tabulated quadrupole moment Q (Stone, IAEA, INDC(NDS)-0833, 2021). A site's number counts its element's sites in the structure's order.", "Spin–orbit coupling is left out, which can move the gradients at and beside In and W. In our tests it moved some heavy elements' by next to nothing, and Bi's in Bi₂Se₃ by over half.", "We haven't compared a gradient at W with measurement, so the known error doesn't cover it.", "The remaining notes are on the crystal's structure and ground state.", "The gap in r²SCAN is typically 20 to 30% too narrow, by our tests."], "caution": "Some of these results are doubtful; see the notes after them.", "structure": {"cell": {"a": 7.364, "b": 5.119, "c": 11.677, "beta": 97.7}, "sites": [["In", "2e", 0, 0.2087, 0.25], ["In", "2f", 0.5, 0.2808, 0.25], ["In", "4g", 0.2677, 0.2646, 0.8952], ["W", "4g", 0.2352, 0.2301, 0.6036], ["O", "4g", 0.0018, 0.0914, 0.6172], ["O", "4g", 0.1634, 0.3892, 0.4677], ["O", "4g", 0.1919, 0.484, 0.7259], ["O", "4g", 0.2909, 0.0114, 0.2655], ["O", "4g", 0.3416, 0.0656, 0.0556], ["O", "4g", 0.4696, 0.4099, 0.6252]], "relaxed_in": "r²SCAN", "starting_structure": "a calculated one from the Alexandria database"}, "values": {"sites": {"In1": {"Vzz_1e21_V_per_m2": 13.2, "asymmetry": 0.39, "Vzz_axis": "at 89° to its shortest bond (to O)", "isotope": "115In", "quadrupole_coupling_size_MHz": 247, "highest_NQR_line_MHz": 40.6}, "In2": {"Vzz_1e21_V_per_m2": 12.8, "asymmetry": 0.68, "Vzz_axis": "at 87° to its shortest bond (to O)", "isotope": "115In", "quadrupole_coupling_size_MHz": 239, "highest_NQR_line_MHz": 38.3}, "In3": {"Vzz_1e21_V_per_m2": 6.64, "asymmetry": 0.34, "Vzz_axis": "at 86° to its shortest bond (to O)", "isotope": "115In", "quadrupole_coupling_size_MHz": 124, "highest_NQR_line_MHz": 20.5}, "W": {"Vzz_1e21_V_per_m2": 24.0, "asymmetry": 0.53}, "O1": {"Vzz_1e21_V_per_m2": -4.56, "asymmetry": 0.11, "isotope": "17O", "quadrupole_coupling_size_MHz": 2.82, "highest_NQR_line_MHz": 0.845}, "O2": {"Vzz_1e21_V_per_m2": 3.19, "asymmetry": 0.6, "isotope": "17O", "quadrupole_coupling_size_MHz": 1.97, "highest_NQR_line_MHz": 0.558}, "O3": {"Vzz_1e21_V_per_m2": 6.14, "asymmetry": 0.96, "isotope": "17O", "quadrupole_coupling_size_MHz": 3.8, "highest_NQR_line_MHz": 1.01}, "O4": {"Vzz_1e21_V_per_m2": -2.68, "asymmetry": 0.96, "isotope": "17O", "quadrupole_coupling_size_MHz": 1.66, "highest_NQR_line_MHz": 0.442}, "O5": {"Vzz_1e21_V_per_m2": 5.06, "asymmetry": 0.39, "isotope": "17O", "quadrupole_coupling_size_MHz": 3.13, "highest_NQR_line_MHz": 0.913}, "O6": {"Vzz_1e21_V_per_m2": -4.07, "asymmetry": 0.57, "isotope": "17O", "quadrupole_coupling_size_MHz": 2.52, "highest_NQR_line_MHz": 0.716}}}, "ground_state": {"method": "r²SCAN", "program": "dft", "energy_above_hull_meV_per_atom": 22, "magnetic_order": "none"}, "notes_on_the_results": {"notes": ["By Löwdin's projections, In1's p orbital along the axis of Vzz holds 0.34 electrons, and the two across it 0.39 each on average; In2's p orbital along the axis of Vzz holds 0.35 electrons, and the two across it 0.39 each on average; In3's p orbital along the axis of Vzz holds 0.37 electrons, and the two across it 0.39 each on average. These counts move charge from anions to cations, so they compare only between sites with like neighbours, and to about 0.03 electron. In our tests an imbalance of under 0.2 electron followed the gradient poorly.", "Where the asymmetry is near 1, Vzz's sign and axis say little.", "The remaining notes are on the crystal's structure and ground state.", "The crystal lies 22 meV per atom above another structure of this formula, one built by analogy with a form of Fe₂WO₆, in space group Pbcn."]}, "run_times": {"this_property": ["r²SCAN single point with electric field gradients (36 atoms, 100 k-points): 22 s on 16 vCPUs (AMD EPYC).", "r²SCAN single point (36 atoms, 100 k-points): 30 s on 16 vCPUs (AMD EPYC).", "Together these used 14 vCPU-minutes."]}}